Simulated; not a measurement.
{"material": "amorphous SiO₂/largely crystalline HfO₂ with an oxide layer of 75% Ce and 25% Ta", "family": "dipole layers between amorphous silica and largely crystalline hafnia", "design": {"dopant": "Ce", "codopant": "Ta", "share": 25}, "added_cations_1e14_per_cm2": {"Ce": 5.44, "Ta": 1.81}, "method": "Learned potentials made this structure. NEP89 quenched the two films, and PET-MAD relaxed them, and then, with every mass set to 25 u, melted the middle of the stack at 5000 K, held it at 3200 K for 4.5 ps, cooled it to 1400 K in 9 ps and then to 100 K, and relaxed it. r²SCAN at 500 eV (PAW, Γ point, dipole correction) then relaxed it for up to 12 steps, towards 0.12 eV/Å. Atoms tagged 0 stayed where the potentials put them, and those tagged 2 moved as one body. The undoped stacks' and crystalline oxides' values were calculated beforehand in the DFT code, with the same PAW files. A threshold shift is the vacuum step of a blank, which is the same stack with a layer of HfO₂, less this stack's.", "check_against_measurements": "This method missed its check: for six elements, differences between mean shifts were 0.32 V off, where 0.25 was allowed and predicting no change gives 0.44. That supports a large change's direction, and not its size. The other quantities are unchecked. No measured shift was compared for Ce.", "limits": "There is no silicon channel, gate metal or fixed charge, and the layer was put at the interface by hand. The potentials have no explicit long-range electrostatics. PET-MAD's energies favour large dipoles more than r²SCAN's do, so it probably exaggerates differences between layers. The slab's free faces can set its gap. The melt's height is fixed by an assumed volume for each oxide, which the added thickness mostly repeats.", "note": "This is one small glass. Its step scatters from glass to glass by 0.6 to 1.2 V, depending on the layer, so only the mean of many is a prediction. A state's shares are as the DFT code divides it among the atoms, and another division would give other shares.", "zero_of_the_shifts": "The blank only adds HfO₂ to HfO₂, which should shift nothing, yet its vacuum step lies 0.26 ± 0.05 V from that of the stack with no layer, for an unknown cause. So the zero of these shifts is unsure by about that much, and those from the blank were mostly more negative than the measured ones.", "threshold_shift_of_all_cells_V": {"mean": -0.373, "standard_error": 0.055, "cells": 120, "mean_from_the_stack_with_no_layer": -0.098}, "left_out_of_the_mean_because": "the gap was under 0.2 eV", "r2SCAN": {"vacuum_step_hafnia_less_silica_eV": -1.309, "slab_gap_eV": 0.084, "highest_filled_state_shares": {"Si": 0.05, "O": 0.94, "Hf": 0.0, "Ce": 0.01, "Ta": 0.0}, "lowest_empty_state_shares": {"Si": 0.0, "O": 0.04, "Hf": 0.0, "Ce": 0.96, "Ta": 0.0}, "threshold_shift_V": 0.913, "largest_force_left_eV_per_angstrom": 0.084, "dopants": {"Ce": {"effective_coordination_number": 5.66, "oxygen_bond_angstrom": 2.285, "share_of_its_oxygens_on_Si": 0.37, "share_of_its_oxygens_on_Hf": 0.66}, "Ta": {"effective_coordination_number": 5.87, "oxygen_bond_angstrom": 1.992, "share_of_its_oxygens_on_Si": 0.33, "share_of_its_oxygens_on_Hf": 0.58}}, "Si_O_Si_bridges": 42, "oxygens_on_one_Si": 13, "O_O_bonds": 0}, "structure_from_the_learned_potentials": {"cell_angstrom": [10.5, 10.5, 31.0], "elements": "Si O O Si Si Si Si O O Si Si O Si O O O O O O Si O O Si O O O O Si O Si O Si O O O O O O Si O O O Si O Si O Si Si O Si O Si Si O O Si O O O O O O O Si O Si O O O O O O O O O O Hf O O O O O O Hf Hf O Hf Hf Hf Hf O Hf O O Hf Hf Hf O O O O O O Hf Hf O O O O O O O Hf O O Hf O O O O O Hf O Hf O O O O O O O Hf O Hf O Hf Hf O O O Hf O Hf Hf O Ce O Ce Ta Ce O Ce Ce O O O O O O O O Ce O O O O Ta O O", "tags": "1110011111001010100011011001101010001010101110000111001010011011011101011112112112111111121112112111212211211121221112212111221212211211211122111111111111111111111111111", "positions_angstrom": [[8.859, 0.843, 12.708], [3.997, 3.664, 12.07], [3.374, 6.217, 12.202], [3.596, 3.694, 6.867], [5.059, 10.08, 8.687], [7.332, 5.037, 12.464], [2.824, 7.492, 13.02], [10.405, 10.328, 17.235], [10.076, 10.282, 12.452], [7.803, 4.336, 15.464], [6.963, 6.134, 8.454], [6.933, 4.547, 8.745], [0.056, 9.567, 11.095], [4.485, 0.013, 5.476], [5.806, 5.578, 12.797], [4.47, 0.942, 7.99], [3.644, 8.798, 12.454], [0.477, 1.61, 8.134], [4.698, 9.013, 7.539], [1.615, 8.083, 7.326], [1.231, 7.559, 12.953], [10.234, 5.788, 9.586], [4.222, 6.594, 6.82], [3.573, 4.167, 14.666], [9.386, 3.366, 10.384], [10.227, 4.294, 7.476], [6.672, 10.283, 8.853], [7.593, 8.84, 13.615], [0.433, 1.741, 15.73], [5.058, 1.201, 6.473], [8.314, 6.184, 11.834], [3.952, 9.093, 6.075], [10.025, 0.03, 9.934], [4.401, 7.62, 5.539], [2.312, 8.982, 6.116], [0.42, 6.954, 7.253], [4.444, 8.539, 16.484], [8.428, 6.353, 7.752], [5.454, 3.909, 9.322], [5.656, 6.439, 7.562], [1.698, 9.627, 11.016], [4.059, 3.789, 8.414], [3.25, 10.008, 11.398], [3.539, 0.769, 12.406], [7.812, 2.642, 10.409], [4.502, 2.638, 6.023], [7.608, 0.792, 7.954], [0.862, 3.185, 7.951], [8.03, 2.126, 8.826], [8.126, 7.601, 10.995], [0.421, 4.886, 11.931], [0.128, 4.396, 10.388], [9.959, 5.845, 7.992], [2.048, 3.235, 6.851], [9.669, 8.18, 10.881], [10.395, 0.1, 8.388], [7.168, 7.185, 9.742], [1.39, 3.783, 9.378], [3.802, 5.15, 6.218], [4.22, 9.888, 10.089], [8.802, 7.87, 18.66], [8.996, 0.065, 7.525], [8.044, 4.845, 13.908], [4.525, 5.177, 11.814], [0.916, 9.347, 8.126], [0.334, 2.588, 14.327], [6.007, 2.589, 10.021], [7.325, 8.602, 11.996], [6.688, 1.162, 6.638], [3.3, 7.568, 14.576], [2.917, 7.122, 7.734], [5.008, 5.183, 10.296], [6.507, 8.378, 21.434], [1.571, 3.094, 20.738], [9.423, 2.825, 20.653], [6.725, 0.171, 25.524], [5.144, 2.447, 16.424], [7.921, 10.47, 13.766], [8.655, 5.948, 23.884], [9.381, 2.704, 18.08], [4.249, 2.976, 20.925], [9.919, 3.907, 23.142], [9.009, 5.193, 18.815], [0.165, 3.822, 19.25], [9.885, 6.535, 17.412], [9.049, 9.905, 20.985], [4.723, 4.518, 19.538], [4.635, 8.09, 20.384], [0.141, 2.232, 22.16], [5.253, 5.748, 24.393], [4.233, 3.736, 17.8], [5.553, 2.177, 22.516], [3.223, 7.908, 18.941], [3.566, 9.339, 24.352], [7.773, 2.587, 19.32], [10.288, 5.826, 22.612], [7.592, 7.526, 23.177], [3.864, 0.356, 21.401], [3.437, 6.087, 16.776], [2.288, 9.838, 16.115], [6.637, 4.749, 25.367], [3.044, 1.994, 15.952], [0.357, 7.449, 23.647], [5.485, 9.79, 24.333], [7.108, 10.239, 20.673], [6.637, 1.682, 20.78], [7.399, 2.614, 23.434], [6.223, 6.048, 22.666], [1.173, 0.388, 19.08], [3.193, 7.737, 21.758], [1.977, 2.411, 23.268], [8.964, 7.206, 21.678], [2.729, 0.483, 23.096], [6.051, 7.818, 24.504], [7.899, 9.607, 16.475], [10.074, 9.531, 19.154], [6.602, 2.245, 17.759], [6.37, 0.203, 22.716], [4.611, 4.035, 23.37], [1.018, 5.442, 18.202], [3.499, 6.479, 24.895], [2.878, 4.052, 22.233], [6.698, 4.245, 19.929], [2.402, 7.861, 16.788], [8.534, 9.205, 23.795], [9.878, 0.739, 23.239], [5.454, 6.472, 19.622], [8.89, 2.335, 25.473], [1.304, 0.653, 21.513], [1.826, 5.574, 22.861], [4.446, 1.225, 23.92], [2.677, 1.354, 20.074], [8.75, 5.436, 16.18], [8.167, 0.864, 24.354], [5.747, 9.488, 19.279], [10.222, 9.217, 22.534], [8.291, 3.99, 24.568], [6.49, 7.159, 17.001], [0.304, 5.53, 20.665], [6.195, 4.376, 15.814], [2.449, 7.607, 23.651], [1.444, 9.538, 23.4], [6.214, 9.161, 17.314], [1.682, 6.924, 19.945], [1.527, 2.819, 18.035], [8.699, 1.021, 16.581], [0.634, 8.438, 20.748], [5.252, 6.507, 15.523], [1.716, 0.895, 17.155], [2.206, 4.278, 16.428], [9.554, 2.092, 13.483], [10.23, 6.176, 13.586], [7.693, 6.362, 19.971], [8.031, 1.326, 11.431], [8.121, 2.783, 15.532], [8.21, 0.383, 18.947], [8.756, 7.8, 14.067], [5.473, 0.356, 16.324], [0.437, 4.16, 14.77], [7.293, 3.74, 11.62], [3.383, 0.921, 18.258], [4.32, 10.0, 14.702], [5.046, 1.846, 14.348], [0.807, 6.809, 15.895], [1.663, 2.274, 13.459], [3.124, 5.332, 20.465], [3.515, 2.616, 13.525], [6.139, 8.601, 14.376], [0.824, 7.968, 18.232]]}, "structure_after_r2SCAN": {"cell_angstrom": [10.5, 10.5, 31.0], "elements": "Si O O Si Si Si Si O O Si Si O Si O O O O O O Si O O Si O O O O Si O Si O Si O O O O O O Si O O O Si O Si O Si Si O Si O Si Si O O Si O O O O O O O Si O Si O O O O O O O O O O Hf O O O O O O Hf Hf O Hf Hf Hf Hf O Hf O O Hf Hf Hf O O O O O O Hf Hf O O O O O O O Hf O O Hf O O O O O Hf O Hf O O O O O O O Hf O Hf O Hf Hf O O O Hf O Hf Hf O Ce O Ce Ta Ce O Ce Ce O O O O O O O O Ce O O O O Ta O O", "tags": "1110011111001010100011011001101010001010101110000111001010011011011101011112112112111111121112112111212211211121221112212111221212211211211122111111111111111111111111111", "positions_angstrom": [[8.872, 0.704, 12.634], [4.154, 3.392, 12.09], [3.299, 5.863, 12.259], [3.596, 3.694, 6.867], [5.059, 10.08, 8.687], [7.339, 4.936, 12.45], [2.832, 7.224, 12.974], [10.492, 9.939, 17.065], [10.072, 10.116, 12.414], [7.886, 4.016, 15.385], [6.963, 6.134, 8.454], [6.933, 4.547, 8.745], [0.067, 9.452, 11.039], [4.485, 0.013, 5.476], [5.798, 5.436, 12.822], [4.47, 0.942, 7.99], [3.682, 8.468, 12.326], [0.477, 1.61, 8.134], [4.698, 9.013, 7.539], [1.615, 8.083, 7.326], [1.25, 7.378, 12.964], [10.204, 5.743, 9.595], [4.222, 6.594, 6.82], [3.76, 3.806, 14.681], [9.378, 3.3, 10.412], [10.227, 4.294, 7.476], [6.672, 10.283, 8.853], [7.683, 8.696, 13.645], [0.506, 1.303, 15.481], [5.058, 1.201, 6.473], [8.306, 6.086, 11.828], [3.952, 9.093, 6.075], [10.068, 0.006, 9.944], [4.401, 7.62, 5.539], [2.312, 8.982, 6.116], [0.42, 6.954, 7.253], [4.538, 8.142, 16.446], [8.428, 6.353, 7.752], [5.469, 3.872, 9.297], [5.656, 6.439, 7.562], [1.71, 9.452, 10.999], [4.059, 3.789, 8.414], [3.268, 9.751, 11.372], [3.596, 0.427, 12.474], [7.796, 2.56, 10.411], [4.502, 2.638, 6.023], [7.608, 0.792, 7.954], [0.862, 3.185, 7.951], [8.03, 2.126, 8.826], [8.149, 7.511, 10.992], [0.416, 4.794, 11.922], [0.106, 4.338, 10.369], [9.959, 5.845, 7.992], [2.048, 3.235, 6.851], [9.674, 8.088, 10.788], [10.395, 0.1, 8.388], [7.151, 7.147, 9.763], [1.39, 3.783, 9.378], [3.802, 5.15, 6.218], [4.238, 9.804, 10.08], [8.875, 7.395, 18.535], [8.996, 0.065, 7.525], [8.031, 4.722, 13.897], [4.537, 4.944, 11.839], [0.916, 9.347, 8.126], [0.434, 2.31, 14.181], [6.004, 2.544, 9.994], [7.399, 8.517, 12.026], [6.688, 1.162, 6.638], [3.377, 7.3, 14.509], [2.917, 7.122, 7.734], [5.003, 5.089, 10.333], [6.627, 7.718, 21.261], [1.679, 2.429, 20.563], [9.539, 2.229, 20.499], [6.82, -0.518, 25.375], [5.244, 2.074, 16.299], [8.012, 10.342, 13.793], [8.749, 5.258, 23.734], [9.451, 2.213, 17.947], [4.345, 2.286, 20.79], [10.014, 3.218, 22.993], [9.155, 4.735, 18.726], [0.268, 3.276, 19.112], [10.014, 6.099, 17.362], [9.161, 9.322, 20.84], [4.826, 3.911, 19.441], [4.708, 7.555, 20.26], [0.237, 1.547, 21.998], [5.347, 5.058, 24.244], [4.277, 3.31, 17.663], [5.656, 1.527, 22.403], [3.299, 7.381, 18.839], [3.66, 8.649, 24.202], [7.87, 1.971, 19.206], [10.384, 5.136, 22.481], [7.686, 6.836, 23.028], [3.963, -0.456, 21.22], [3.541, 5.713, 16.652], [2.382, 9.43, 15.998], [6.732, 4.059, 25.218], [3.156, 1.497, 15.683], [0.452, 6.759, 23.498], [5.58, 9.1, 24.184], [7.216, 9.624, 20.548], [6.734, 1.066, 20.672], [7.493, 1.924, 23.285], [6.311, 5.37, 22.5], [1.25, -0.06, 18.914], [3.254, 7.06, 21.584], [2.071, 1.721, 23.119], [9.049, 6.517, 21.519], [2.824, -0.207, 22.947], [6.145, 7.129, 24.354], [8.021, 9.205, 16.297], [10.17, 9.057, 18.992], [6.71, 1.823, 17.607], [6.465, -0.486, 22.567], [4.705, 3.345, 23.221], [1.152, 4.992, 18.132], [3.593, 5.79, 24.746], [2.962, 3.37, 22.088], [6.825, 3.681, 19.8], [2.511, 7.483, 16.704], [8.628, 8.515, 23.646], [9.972, 0.05, 23.09], [5.494, 5.888, 19.502], [8.984, 1.645, 25.324], [1.421, -0.013, 21.364], [1.92, 4.884, 22.712], [4.54, 0.536, 23.771], [2.83, 0.705, 19.957], [8.876, 5.06, 16.12], [8.262, 0.174, 24.205], [5.868, 8.9, 19.14], [10.315, 8.541, 22.384], [8.386, 3.301, 24.419], [6.609, 6.75, 16.848], [0.452, 4.904, 20.551], [6.294, 4.037, 15.794], [2.543, 6.917, 23.502], [1.538, 8.848, 23.25], [6.344, 8.747, 17.168], [1.794, 6.338, 19.85], [1.555, 2.412, 17.745], [8.794, 0.626, 16.317], [0.706, 7.835, 20.594], [5.315, 6.116, 15.407], [1.747, 0.501, 16.981], [2.277, 3.957, 16.288], [9.637, 1.97, 13.3], [10.274, 5.965, 13.622], [7.722, 5.814, 19.821], [7.993, 1.202, 11.4], [8.226, 2.473, 15.359], [8.263, -0.155, 18.813], [8.849, 7.648, 14.053], [5.559, -0.031, 16.246], [0.529, 3.84, 14.739], [7.286, 3.623, 11.641], [3.437, 0.532, 18.081], [4.351, 9.68, 14.664], [5.223, 1.506, 14.259], [0.941, 6.362, 15.811], [1.768, 2.114, 13.293], [3.222, 4.67, 20.349], [3.645, 2.257, 13.47], [6.22, 8.388, 14.373], [0.921, 7.552, 18.103]]}, "run_times": ["melt and quench of 2 cells with the learned potential PET-MAD, 64 runs (169 atoms): 2,068 to 5,326 s each on 4 vCPUs (AMD EPYC, Intel Xeon).", "r²SCAN relaxation, 127 runs (169 atoms): 461 to 5,617 s each on 16 vCPUs (AMD EPYC, Intel Xeon).", "HSE06 single point, 4 runs (169 atoms): 771 to 1,297 s each on 16 vCPUs (AMD EPYC, Intel Xeon)."]}